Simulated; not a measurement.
{"formula": "AgSb", "space_group": "P-1", "property": "electric field gradients and quadrupole couplings", "method": {"name": "r²SCAN", "program": "dft", "known_error": "In our tests on 74 crystals, 83 quadrupole couplings of various elements lay typically 10% from the measured ones, and within 25% four times in five, though small ones can be far off."}, "notes": ["The gradients are for atoms at rest. Vzz is the tensor's principal value of largest size. A coupling is the size of eQVzz/h, for the isotope's tabulated quadrupole moment Q (Stone, IAEA, INDC(NDS)-0833, 2021).", "Spin–orbit coupling is left out, which can move the gradients at and beside Sb. In our tests it moved some heavy elements' by next to nothing, and Bi's in Bi₂Se₃ by over half."], "caution": "Some of these results are doubtful; see the notes after them.", "structure": {"cell": {"a": 4.457, "b": 4.736, "c": 5.103, "alpha": 110.84, "beta": 94.36, "gamma": 103.71}, "sites": [["Ag", "2i", 0.1602, 0.0244, 0.2804], ["Sb", "2i", 0.3018, 0.5661, 0.8054]], "relaxed_in": "r²SCAN", "starting_structure": "a calculated one from the Alexandria database"}, "values": {"sites": {"Ag": {"Vzz_1e21_V_per_m2": 7.13, "asymmetry": 0.04}, "Sb": {"Vzz_1e21_V_per_m2": -11.0, "asymmetry": 0.19, "Vzz_axis": "at 49° to its shortest bond (to Ag)", "isotope": "121Sb", "quadrupole_coupling_size_MHz": 144, "highest_NQR_line_MHz": 42.9}}}, "ground_state": {"method": "r²SCAN", "program": "dft", "energy_above_hull_meV_per_atom": 121, "magnetic_order": "none"}, "notes_on_the_results": {"notes": ["By Löwdin's projections, Sb's p orbital along the axis of Vzz holds 1.30 electrons, and the two across it 1.11 each on average. These counts move charge from anions to cations, so they compare only between sites with like neighbours, and to about 0.03 electron. In our tests an imbalance of under 0.2 electron followed the gradient poorly.", "At Ag, a coarser mesh of k-points may change the gradient by up to a quarter, or by 0.04 × 10²¹ V/m² where it is small."]}, "run_times": {"this_property": ["r²SCAN single point with electric field gradients, 2 runs (4 atoms): 36 s (4,284 k-points) and 82 s (10,800 k-points) on 16 vCPUs (Intel Xeon).", "r²SCAN single point (4 atoms, 2,310 k-points): 38 s on 16 vCPUs (Intel Xeon).", "Together these used 42 vCPU-minutes."]}}